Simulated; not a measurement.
{"formula": "Rb2RhU3O12", "space_group": "R-3m", "property": "relaxed structure and formation energy", "method": {"name": "r²SCAN", "program": "dft", "known_error": "On compounds of Pa to Cm in our tests, with or without rVV10, it missed over 50 measured formation enthalpies by 0.07 to 0.08 eV per atom and 147 volumes by 2.2% on average. Its competing phases and elements may have used any of our builds. Put on one zero, their energies agreed within 0.13 meV per atom in nine of ten, but about one magnetic run in fifty ended in another state."}, "notes": ["A learned potential took the relaxation's first steps, and DFT finished it. No distortion of lower symmetry was looked for, except any that an order of spins or orbitals brings, so the crystal may be unstable against one.", "The values with spin–orbit coupling rest on a further run, with no atom moved and the spins started along c. All the others leave it out. With Pa to Cm we haven't tested the coupling's effect on the formation energy against measurement, and it can differ much between functionals and between programs.", "The hull is built from a list of measured and predicted phases of these elements, in the same method. Most of those were relaxed by a learned potential and then loosely by DFT, which in a few left the potential's cell as it was.", "In our tests the cohesive energies of 22 transition metals missed by 0.4 eV per atom on average, and a compound carries its elements' errors in proportion.", "In our tests the cohesive energies of Th to Cm missed by up to 1 eV per atom.", "A label such as O1 counts that element's sites, in the structure's order.", "The formation energy is relative to bcc Rb, fcc Rh, α-U and O₂ molecules.", "Our list of phases has no other structure of this formula, so none was compared.", "Uranium has no stable isotope, so this crystal is radioactive.", "Its gap is called direct or indirect in the zone of the magnetic cell, which is twice as large as the crystal's primitive cell and folds its bands.", "The magnetic orders were compared without spin–orbit coupling, which is strong on Rh, and can change which is lowest.", "r²SCAN can choose the wrong magnetic order, or give one to a crystal that really has none."], "caution": "Some of these results are doubtful; see the notes after them.", "values": {"formation_energy_eV_per_atom": -2.677, "energy_above_hull_meV_per_atom": 75, "cohesive_energy_eV_per_atom": 5.87, "band_gap_eV": 0.29, "gap_is_direct": false, "least_direct_gap_eV": 0.35, "density_g_per_cm3": 6.15, "volume_Å3_per_atom": 17.7, "magnetic_order": "antiferromagnetic", "kind_of_order_is_decided_in_this_method": true, "net_moment_μB_per_formula_unit": 0.0, "formation_energy_with_spin_orbit_eV_per_atom": -2.724, "band_gap_with_spin_orbit_eV": 0.27, "dimensions_of_bonding": 3, "is_polar": false, "nearest_neighbours_Å": {"Rh–O": 1.96, "U–O": 1.99, "Rb–O": 3.36}, "neighbours": {"Rb": "9 O (3 at 3.36, 3 at 3.37 and 3 at 3.50 Å) [9 more O at 4.01 to 4.04 Å]", "Rh": "6 O at 1.96 Å [RhO₆ octahedron]", "U": "6 O (2 at 1.99 and 4 at 2.12 Å) [UO₆ octahedron]", "O1": "1 Rh at 1.96 Å, 1 U at 1.99 Å and 1 Rb at 3.36 Å", "O2": "2 U at 2.12 Å (136° apart) and 2 Rb at 3.37 and 3.50 Å"}, "shortest_distances_of_other_pairs_Å": {"Rh–U": 3.74, "U–U": 3.93}, "lowest_mixture_of_other_formulas": [{"formula": "Rb2U2O7", "space_group": "Imma", "share_of_atoms": 0.611, "formation_energy_eV_per_atom": -3.064, "structure_is_by_analogy": true}, {"formula": "UO3", "space_group": "I4/mmm", "share_of_atoms": 0.222, "formation_energy_eV_per_atom": -3.24, "structure_is_from": "our own calculations"}, {"formula": "RhO2", "space_group": "P4_2/mnm", "share_of_atoms": 0.167, "formation_energy_eV_per_atom": -0.956, "structure_is_from": "the Materials Project"}], "energy_above_that_mixture_meV_per_atom": 75}, "structure": {"cell": {"a": 7.861, "c": 17.864}, "sites": [["Rb", "6c", 0, 0, 0.3666], ["Rh", "3a", 0, 0, 0], ["U", "9d", 0.5, 0, 0.5], ["O", "18h", 0.1199, 0.8801, 0.9391], ["O", "18h", 0.1272, 0.8728, 0.196]], "relaxed_in": "r²SCAN", "before_relaxation": {"source": "a calculated one from the Alexandria database", "space_group": "R-3m", "cell": {"a": 7.912, "c": 18.109}, "sites": [["Rb", "6c", 0, 0, 0.3692], ["Rh", "3a", 0, 0, 0], ["U", "9d", 0.5, 0, 0.5], ["O", "18h", 0.1205, 0.8795, 0.9385], ["O", "18h", 0.1273, 0.8727, 0.1951]]}}, "notes_on_the_results": {"notes": ["Through its 6 O, Rh shares corners with 6 U. Through its 6 O, U shares corners with 2 Rh and 4 U (U–O–U 136°). That count leaves out Rb.", "The Rb₂U₂O₇ in the mixture lies 12 meV per atom below a measured form, which is in space group P2_1/c (COD 1529012).", "A distortion to a lower symmetry strains the crystal by up to 0.2% and shifts atoms by up to 0.05 Å, which is averaged out in the structure that is given. Before that averaging, Rh has 6 O (4 at 1.95 and 2 at 1.99 Å).", "Spin–orbit coupling changes the gap by at most a third, and on average narrows the direct gaps by under a third of the least one, so the bands are taken not to be inverted by it. Its band edges weren't searched for again with spin–orbit coupling, so its gap with that may be too wide.", "Without a U, the gap in r²SCAN of a compound with moments on an open d shell can be several times too narrow."]}, "run_times": {"relaxation_and_ground_state": ["The learned potential PET-OMat, first guess at the structure, which DFT may not use (18 atoms): 10 s on 4 vCPUs (Intel Xeon).", "r²SCAN single point, 4 runs (18 atoms): from 7 s (108 k-points, light settings) to 16 s (98 k-points, spin-polarised, light settings) on 4 vCPUs (AMD EPYC), summing to 44 s.", "r²SCAN single point, 19 runs (spin-polarised): from 7 s (36 atoms, 49 k-points, light settings) to 94 s (18 atoms, 400 k-points) on 16 vCPUs, summing to 6.8 min.", "r²SCAN relaxation, 3 runs (18 atoms, 5×5×5 k-mesh, spin-polarised): from 90 s (2 steps) to 3.8 min (17 steps) on 16 vCPUs, summing to 6.8 min.", "r²SCAN single point with band energies, 4 runs (36 atoms, spin-polarised): from 22 s (24 k-points, bands at 14 k-points) to 1.9 min (75 k-points, bands at 44 k-points) on 16 vCPUs, summing to 5.4 min.", "r²SCAN+SOC single point with band energies (36 atoms, 24 k-points, bands at 14 k-points): 95 s on 16 vCPUs (AMD EPYC).", "Together these used 5.6 vCPU-hours."]}}